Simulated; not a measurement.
{"formula": "CeDyHo2N4", "space_group": "P2/m", "property": "band gap", "method": {"name": "HSE06, without phonons or spin–orbit coupling", "program": "our DFT code", "known_error": "In our tests HSE06 left no gap in two magnets that are measured to have one of about 1 eV or more."}, "notes": ["The calculation keeps the crystal's symmetry, so it could miss a gap that needs orbitals or charges to order, or atoms to pair.", "The remaining notes are on the crystal's structure and ground state.", "Dy and Ho are calculated as trivalent, with their 4f electrons held in the core, so those moments and levels are left out. Their PAW files are pslibrary's, regenerated with an added f projector that was set by agreement with VASP.", "r²SCAN leaves the 4f electron of trivalent Ce at the Fermi level, which can make an insulator a metal. A partly filled 4f shell has several states in r²SCAN, and a calculation can end in one that is up to 0.1 eV per atom above the lowest.", "r²SCAN can give a metal moments that are too large, or that the real one lacks, and can choose the wrong order."], "caution": "The crystal's structure or ground state is in some doubt; see the notes after the results.", "structure": {"cell": {"a": 6.016, "b": 3.474, "c": 6.015, "beta": 109.33}, "sites": [["Ce", "1a", 0, 0, 0], ["Dy", "1f", 0, 0.5, 0.5], ["Ho", "1e", 0.5, 0.5, 0], ["Ho", "1g", 0.5, 0, 0.5], ["N", "2m", 0.2519, 0, 0.7504], ["N", "2n", 0.2547, 0.5, 0.2535]], "relaxed_in": "r²SCAN", "starting_structure": "a calculated one from the Alexandria database"}, "values": {"band_gap_eV": 0.0, "sizes_of_the_largest_moments_within_atomic_spheres_μB": {"Ce": 0.72}}, "ground_state": {"method": "r²SCAN", "program": "our DFT code", "energy_above_hull_meV_per_atom": 17, "band_gap_eV": 0.0, "magnetic_order_without_the_4f_moments_of_Dy_and_Ho": "antiferromagnetic", "kind_of_order_is_decided_in_this_method": false}, "notes_on_the_results": {"notes": ["The remaining notes are on the crystal's structure and ground state.", "The magnetic order is undecided, since the lowest states are too close to rank with confidence."]}, "run_times": {"this_property": ["Our DFT code, HSE06 single point with band energies, 2 runs (32 atoms, 30 k-points, bands at 11 k-points, spin-polarised): 40 to 86 min each on 32 vCPUs (Intel Xeon).", "Our DFT code, PBEsol+U single point, with its SCF unconverged (32 atoms, 15 k-points, spin-polarised): 3.8 min on 4 vCPUs (Intel Xeon).", "Our DFT code, PBEsol+U single point, 2 runs (32 atoms, 15 k-points, spin-polarised): 2.2 to 2.4 min each on 4 vCPUs (Intel Xeon).", "Our DFT code, PBEsol+U search for the lowest filling of the orbitals (32 atoms, 15 k-points, spin-polarised, light settings): 17 min on 4 vCPUs (Intel Xeon).", "Together these used 69 vCPU-hours."]}}